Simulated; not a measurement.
{"formula": "Zn2SnGeN4", "space_group": "Pmn2_1", "property": "elastic stiffness", "method": {"name": "r²SCAN, from the stresses under strains of about 1% with the atoms relaxed, at 0 K", "program": "dft", "known_error": "In our tests of r²SCAN on semiconductors and insulators without moments, the bulk modulus was typically 6% from the measured one (167 crystals), and the shear modulus 4%, mostly too high (57)."}, "notes": ["The constants are the independent ones, in Voigt's notation, with x along a and y in the plane of a and b.", "The first three moduli are a polycrystal's, as Hill's means of Reuss's and Voigt's bounds, and they give the sound speeds and the Debye temperature. The hydrostatic bulk modulus is a single crystal's, in the limit of zero pressure. The minimum conductivity is Cahill's estimate of what vibrations alone would carry in the same solid fully disordered, at high temperature, and isn't the crystal's.", "An elastically stable crystal can still have unstable vibrations.", "The values leave out spin–orbit coupling."], "structure": {"cell": {"a": 6.487, "b": 5.702, "c": 5.335}, "sites": [["Zn", "4b", 0.2491, 0.1661, 0], ["Sn", "2a", 0, 0.341, 0.5004], ["Ge", "2a", 0, 0.6719, 0.0016], ["N", "2a", 0, 0.3608, 0.8885], ["N", "2a", 0, 0.674, 0.3506], ["N", "4b", 0.2339, 0.8284, 0.8833]], "relaxed_in": "r²SCAN", "starting_structure": "a calculated one from the Alexandria database"}, "values": {"bulk_modulus_GPa": 169, "shear_modulus_GPa": 84.6, "young_modulus_GPa": 217, "poisson_ratio": 0.29, "elastically_stable": true, "elastic_constants_GPa": {"C11": 311, "C12": 118, "C13": 88.6, "C22": 283, "C23": 92.9, "C33": 328, "C44": 69.6, "C55": 71.7, "C66": 81.8}, "density_g_per_cm3": 6.36, "hydrostatic_bulk_modulus_GPa": 169, "bulk_modulus_bounds_GPa": [169, 169], "shear_modulus_bounds_GPa": [83.0, 86.1], "universal_anisotropy_index": 0.19, "bulk_over_shear_modulus": 2.0, "young_moduli_along_x_y_z_GPa": [254, 227, 288], "linear_compressibilities_along_x_y_z_per_TPa": [1.86, 2.13, 1.94], "longitudinal_sound_speed_km_per_s": 6.65, "transverse_sound_speed_km_per_s": 3.65, "mean_sound_speed_km_per_s": 4.06, "debye_temperature_K": 524, "minimum_lattice_thermal_conductivity_W_per_m_K": 1.5}, "ground_state": {"method": "r²SCAN", "program": "dft", "energy_above_hull_meV_per_atom": 11, "magnetic_order": "none"}, "notes_on_the_results": {"notes": ["The remaining notes are on the crystal's structure and ground state.", "At its size, the gap in r²SCAN is typically 20 to 40% too narrow, by our tests, and can be under half the real one."]}, "run_times": {"this_property": ["r²SCAN relaxation in a fixed cell for the elastic constants, 6 runs (16 atoms, 96 k-points, 5 steps): 23 to 67 s each on 16 vCPUs (AMD EPYC), summing to 4.0 min."]}}